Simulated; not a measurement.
{"formula": "Sc7C2Cl10", "space_group": "C2/m", "property": "relaxed structure and formation energy", "method": {"name": "r²SCAN", "program": "dft", "known_error": "On oxides and halides in our tests, it missed measured formation enthalpies by 0.07 eV per atom and volumes by 1% on average. Its competing phases and elements may have used any of our builds. Put on one zero, their energies agreed within 0.13 meV per atom in nine of ten, but about one magnetic run in fifty ended in another state."}, "notes": ["A learned potential took the relaxation's first steps, and DFT finished it. No distortion of lower symmetry was looked for, except any that an order of spins or orbitals brings, so the crystal may be unstable against one.", "The hull is built from a list of measured and predicted phases of these elements, in the same method. Most of those were relaxed by a learned potential and then loosely by DFT, which in a few left the potential's cell as it was.", "In our tests the cohesive energies of 22 transition metals missed by 0.4 eV per atom on average, and a compound carries its elements' errors in proportion.", "A label such as Sc1 counts that element's sites, in the structure's order.", "The formation energy is relative to hcp Sc (ferromagnetic in r²SCAN, unlike the real metal; the moments lower that metal by about 40 meV per Sc atom), graphite and Cl₂ molecules.", "Our list of phases has no other structure of this formula, so none was compared.", "Without a U, r²SCAN can turn an insulating oxide or halide with moments into a metal.", "r²SCAN can give a metal moments that are too large, or that the real one lacks, and can choose the wrong order."], "caution": "Some of these results are doubtful; see the notes after them.", "values": {"formation_energy_eV_per_atom": -2.057, "energy_above_hull_meV_per_atom": 4, "cohesive_energy_eV_per_atom": 5.03, "band_gap_eV": 0.0, "states_at_fermi_level_per_eV_per_atom": 0.23, "unenhanced_sommerfeld_coefficient_mJ_per_K2_per_mol_of_atoms": 0.54, "density_g_per_cm3": 2.97, "volume_Å3_per_atom": 20.37, "magnetic_order": "antiferromagnetic", "kind_of_order_is_decided_in_this_method": true, "net_moment_μB_per_formula_unit": 0.0, "dimensions_of_bonding": 3, "is_polar": false, "nearest_neighbours_Å": {"Sc–C": 2.17, "Sc–Cl": 2.5}, "neighbours": {"Sc1": "6 Cl (4 at 2.53 and 2 at 2.56 Å) [ScCl₆ octahedron]", "Sc2": "3 C (1 at 2.34 and 2 at 2.39 Å), 3 Cl (2 at 2.63 and 1 at 2.67 Å) and 3 Sc (1 at 3.08 and 2 at 3.14 Å) [ScC₃Cl₃ octahedron, angles 81 to 97°]", "Sc3": "2 C at 2.29 Å, 4 Cl (1 at 2.50, 1 at 2.61 and 2 at 2.70 Å) and 1 Sc at 3.08 Å [ScC₂Cl₄ octahedron, angles 81 to 100°]", "Sc4": "1 C at 2.17 Å and 5 Cl (2 at 2.52, 2 at 2.54 and 1 at 2.92 Å) [ScCCl₅ octahedron, uneven bonds, angles 82 to 99°]", "C": "6 Sc at 2.17 to 2.39 Å", "Cl1, Cl3 and Cl4": "3 Sc at 2.50 to 2.67 Å", "Cl2": "3 Sc (1 at 2.56 and 2 at 2.70 Å)", "Cl5": "3 Sc (2 at 2.53 and 1 at 2.92 Å, the nearest two 88° apart)"}, "lowest_mixture_of_other_formulas": [{"formula": "Sc4CCl6", "space_group": "Pbam", "share_of_atoms": 0.868, "formation_energy_eV_per_atom": -2.098, "structure_is_by_analogy": true}, {"formula": "Sc2CCl2", "space_group": "P-3m1", "share_of_atoms": 0.132, "formation_energy_eV_per_atom": -1.822, "structure_is_from": "the Materials Project"}], "energy_above_that_mixture_meV_per_atom": 4}, "structure": {"cell": {"a": 18.794, "b": 3.508, "c": 11.923, "beta": 100.05}, "sites": [["Sc", "2a", 0, 0, 0], ["Sc", "4i", 0.1817, 0, 0.5073], ["Sc", "4i", 0.3006, 0, 0.7212], ["Sc", "4i", 0.3433, 0, 0.2693], ["C", "4i", 0.2604, 0, 0.3753], ["Cl", "4i", 0.0743, 0, 0.6274], ["Cl", "4i", 0.1215, 0, 0.1352], ["Cl", "4i", 0.215, 0, 0.8718], ["Cl", "4i", 0.4035, 0, 0.6138], ["Cl", "4i", 0.4516, 0, 0.1204]], "relaxed_in": "r²SCAN", "before_relaxation": {"source": "a calculated one from the Materials Project", "space_group": "C2/m", "cell": {"a": 18.813, "b": 3.509, "c": 11.925, "beta": 100.05}, "sites": [["Sc", "2a", 0, 0, 0], ["Sc", "4i", 0.1816, 0, 0.5068], ["Sc", "4i", 0.3005, 0, 0.7218], ["Sc", "4i", 0.3437, 0, 0.2694], ["C", "4i", 0.2606, 0, 0.3751], ["Cl", "4i", 0.0739, 0, 0.6265], ["Cl", "4i", 0.1219, 0, 0.134], ["Cl", "4i", 0.2146, 0, 0.872], ["Cl", "4i", 0.4037, 0, 0.615], ["Cl", "4i", 0.452, 0, 0.1208]]}}, "notes_on_the_results": {"notes": ["The states at the Fermi level are averaged over about 0.1 eV. Its bands overlap so little that this average may be what gives it most of them, so they and the Sommerfeld coefficient are only rough.", "Through its 0 to 3 C and 3 to 6 Cl, each Sc shares edges with 2 to 9 Sc, and corners with 3 to 8 Sc (Sc–Cl/C–Sc 134 to 174°).", "The relaxed crystal is itself among the listed phases, one from the Materials Project, and the Materials Project or the COD lists a sample in its space group.", "In its magnetic order, a distortion shifts atoms by up to 0.08 Å, which is averaged out in the structure that is given. Before that averaging, Sc1 has 6 Cl (2 at 2.52 and 4 at 2.56 Å).", "It has no gap, as the valence and conduction bands overlap, by at least 0.09 eV."]}, "run_times": {"relaxation_and_ground_state": ["r²SCAN single point, 18 runs: from 6 s (19 atoms, 80 k-points, light settings) to 2.0 min (76 atoms, 36 k-points, spin-polarised, light settings) on 16 vCPUs (AMD EPYC), summing to 11 min.", "r²SCAN single point (19 atoms, 60 k-points, light settings): 16 s on 4 vCPUs (AMD EPYC).", "r²SCAN relaxation, 8 runs: from 22 s (19 atoms, 144 k-points, 6 steps) to 13 min (76 atoms, 100 k-points, spin-polarised, 4 steps) on 16 vCPUs (AMD EPYC), summing to 25 min.", "r²SCAN relaxation, 2 runs (19 atoms, 144 k-points, spin-polarised): 3.6 min (2 steps) and 7.4 min (5 steps) on 32 vCPUs (AMD EPYC).", "r²SCAN single point, 2 runs (19 atoms, 270 k-points, spin-polarised): 7.4 to 8.2 min each on 16 vCPUs (AMD EPYC).", "r²SCAN single point with band energies, 3 runs (76 atoms, 100 k-points, spin-polarised): from 7.7 min (bands at 15 k-points) to 11 min (bands at 104 k-points) on 16 vCPUs (AMD EPYC), summing to 29 min.", "Together these used 27 vCPU-hours."]}}